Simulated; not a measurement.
{"formula": "OsSbS", "space_group": "P2_1/c", "property": "spin–orbit splittings at the band edges", "method": {"name": "r²SCAN with spin–orbit coupling", "program": "our DFT code", "known_error": "In our tests on 11 semiconductors with no atom heavier than tellurium, r²SCAN's split-off energies were typically 5% under the measured ones (in Carrier and Wei, arXiv:cond-mat/0403409), while its gaps are usually too narrow, and its spin splittings have had only one test against measurement (Sakano et al., arXiv:1205.3005)."}, "notes": ["The bands, and so the gap, were made self-consistent with spin–orbit coupling, with no atom moved.", "The crystal has an inversion, which with time reversal keeps every level twofold, so no band's spins are split.", "Coordinates of k are in the reciprocal axes of the conventional cell.", "The remaining notes are on the crystal's structure and ground state.", "The gap in r²SCAN is typically 20 to 30% too narrow, by our tests."], "structure": {"cell": {"a": 6.243, "b": 6.164, "c": 6.252, "beta": 111.48}, "sites": [["Os", "4e", 0.2044, 0.0132, 0.1978], ["Sb", "4e", 0.3509, 0.6296, 0.1277], ["S", "4e", 0.1466, 0.1323, 0.8197]], "relaxed_in": "r²SCAN", "starting_structure": "a calculated one from the Materials Project"}, "values": {"r²SCAN_gap_without_the_coupling_eV": 1.34, "r²SCAN_gap_with_the_coupling_eV": 1.27, "valence_top_at": "zone-boundary point k = (0, 0.5, 0.5)", "conduction_bottom_at": "Γ", "valence_spin_splitting_meV": 0, "valence_spin_splitting_coefficient_α_eV_Å": 0, "conduction_spin_splitting_meV": 0, "conduction_spin_splitting_coefficient_α_eV_Å": 0}, "measured": ["Measured: band gap 1.2 eV (thermal gap, from data above 700 K, resistivity vs temperature)."], "ground_state": {"method": "r²SCAN", "program": "our DFT code", "energy_above_hull_meV_per_atom": 0, "magnetic_order": "none"}, "repeats": [{"of": "a study of the band edges with spin–orbit coupling", "report": ["VASP calculated the crystal again in r²SCAN with spin–orbit coupling, self-consistently and with no atom moved. VASP's levels were taken at the k-points of our DFT code's edges. The bands without the coupling are our DFT code's.", "Band gap with the coupling: 1.26 eV, indirect, from the zone-boundary point k = (0, 0.5, 0.5) to Γ. Here k is in the reciprocal axes of the conventional cell.", "Without the coupling, neither edge is a threefold level that lies clear of the other bands, so no split-off energy is given.", "The crystal has an inversion, which with time reversal keeps every level twofold, so no band's spins are split."]}], "notes_on_the_results": {"notes": ["Without the coupling, neither edge is a threefold level that lies clear of the other bands, so no split-off energy is given."]}, "run_times": {"this_property": ["Our DFT code, r²SCAN+SOC single point with band energies (12 atoms, 40 k-points, with a search for the band edges over many further k-points): 9 s on 16 vCPUs (AMD EPYC)."]}}